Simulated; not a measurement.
{"formula": "YCuAl4Ge2", "space_group": "R-3m", "property": "relaxed structure and formation energy", "method": {"name": "r²SCAN", "program": "dft", "known_error": "On alloys and other crystals with few anions or none in our tests, it missed measured formation enthalpies by 0.05 eV per atom and volumes by 1.5% on average. Its competing phases and elements may have used any of our builds. Put on one zero, their energies agreed within 0.13 meV per atom in nine of ten, but about one magnetic run in fifty ended in another state."}, "notes": ["A learned potential took the relaxation's first steps, and DFT finished it. No distortion of lower symmetry was looked for, except any that an order of spins or orbitals brings, so the crystal may be unstable against one.", "The hull is built from a list of measured and predicted phases of these elements, in the same method. Most of those were relaxed by a learned potential and then loosely by DFT, which in a few left the potential's cell as it was.", "In our tests the cohesive energies of 22 transition metals missed by 0.4 eV per atom on average, and a compound carries its elements' errors in proportion.", "The states at the Fermi level are averaged over about 0.1 eV.", "A label such as Al1 counts that element's sites, in the structure's order.", "The formation energy is relative to hcp Y (ferromagnetic in r²SCAN, unlike the real metal; the moments lower that metal by about 40 meV per Y atom), fcc Cu, fcc Al and diamond Ge.", "Our list of phases has no other structure of this formula, so none was compared."], "structure": {"cell": {"a": 4.119, "c": 30.621}, "sites": [["Y", "3a", 0, 0, 0], ["Cu", "3b", 0, 0, 0.5], ["Al", "6c", 0, 0, 0.1898], ["Al", "6c", 0, 0, 0.4205], ["Ge", "6c", 0, 0, 0.2764]], "relaxed_in": "r²SCAN", "before_relaxation": {"source": "a guess, made by putting other elements into another crystal's structure, and relaxing or resizing it with learned potentials", "space_group": "R-3m", "cell": {"a": 4.119, "c": 30.712}, "sites": [["Y", "3a", 0, 0, 0], ["Cu", "3b", 0, 0, 0.5], ["Al", "6c", 0, 0, 0.1901], ["Al", "6c", 0, 0, 0.4203], ["Ge", "6c", 0, 0, 0.2765]]}}, "values": {"formation_energy_eV_per_atom": -0.418, "energy_above_hull_meV_per_atom": 0, "cohesive_energy_eV_per_atom": 4.19, "band_gap_eV": 0.0, "states_at_fermi_level_per_eV_per_atom": 0.16, "unenhanced_sommerfeld_coefficient_mJ_per_K2_per_mol_of_atoms": 0.37, "density_g_per_cm3": 4.49, "volume_Å3_per_atom": 18.75, "magnetic_order": "none", "dimensions_of_bonding": 3, "is_polar": false, "nearest_neighbours_Å": {"Cu–Al": 2.43, "Al–Ge": 2.55, "Y–Ge": 2.95}, "neighbours": {"Y": "6 Ge at 2.95 Å [octahedron]", "Cu": "8 Al (2 at 2.43 and 6 at 2.48 Å) [cube]", "Al1": "3 Cu at 2.48 Å, 1 Ge at 2.65 Å and 6 Al (3 at 2.77 and 3 at 2.94 Å)", "Al2": "1 Cu at 2.43 Å, 3 Ge at 2.55 Å and 3 Al at 2.94 Å", "Ge": "4 Al (3 at 2.55 and 1 at 2.65 Å) and 3 Y at 2.95 Å"}, "shortest_distances_of_other_pairs_Å": {"Y–Al": 3.58}, "lowest_mixture_of_other_formulas": [{"formula": "YAl2Ge2", "space_group": "P-3m1", "share_of_atoms": 0.625, "formation_energy_eV_per_atom": -0.485, "structure_is_from": "the Materials Project"}, {"formula": "CuAl2", "space_group": "Fm-3m", "share_of_atoms": 0.375, "formation_energy_eV_per_atom": -0.211, "structure_is_from": "the Materials Project"}], "energy_above_that_mixture_meV_per_atom": -35}, "notes_on_the_results": {"notes": ["The relaxed crystal is itself among the listed phases, one built by analogy with a form of YNiAl₄Ge₂.", "No moments survive from a start with parallel spins.", "Its electrons could fill whole bands, but these overlap the next by at least 1.52 eV."]}, "run_times": {"relaxation_and_ground_state": ["The learned potential PET-MAD, first guess at the structure, which DFT may not use (8 atoms): 15 s on 4 vCPUs (AMD EPYC).", "r²SCAN single point, 4 runs (8 atoms): from 8 s (338 k-points, light settings) to 16 s (722 k-points) on 4 vCPUs (AMD EPYC), summing to 46 s.", "r²SCAN relaxation (8 atoms, 338 k-points, 5 steps): 5 s on 16 vCPUs (AMD EPYC).", "r²SCAN single point with band energies (8 atoms, 392 k-points, bands at 180 k-points): 8 s on 16 vCPUs (AMD EPYC).", "Together these used 7.5 vCPU-minutes."]}}